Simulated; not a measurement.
{"step": "Ni(CH2CHCH2)2* → Ni(CH2CHCH2)* + CH2CHCH2*", "covered_by": "CH3*, 7 in the cell, or 6.7 a nm²", "face": "δ-Ni₂Si(100)", "about": "Part of a network of reactions for the thermal atomic layer deposition of Ni2Si on itself. The slab was cut from the crystal at rev-vdW-DF2's lattice (a = 5.016, b = 3.715, c = 7.040 Å), and is 6.9 Å thick, with its lowest 44% of atoms held and Ni outermost. In rev-vdW-DF2 it had the lowest surface energy, by only 1 to 3%, of 57 endings of 9 low-index faces that aren't polar, each in its smallest cell, at chemical potentials midway between those of the film's equilibria with its two neighbouring solids. In rev-vdW-DF2's tests of this slab with Cl, CO and an adatom, a finer k-mesh than the energies' moved an energy of adsorption by up to 0.007 eV (0.5%), a wider cell (where the site was the same) by 0.009 eV (0.7%), and more held layers by 0.07 eV (5.0%), where the percentages are of those energies' mean size. The film is taken to be this form of the crystal, though it may grow in another, or be amorphous.", "method": "Plane-wave PAW DFT in our DFT code. rev-vdW-DF2 made the structures and vibrations, from starts that learned potentials proposed, and r²SCAN+rVV10, optB88-vdW and RPBE are single points on those structures. optB88-vdW is close kin to rev-vdW-DF2, so their agreement shows little. RPBE has no dispersion, so it binds large fragments too weakly, to the slab and to each other. A star marks what is adsorbed. Energies are electronic, with no zero-point energy unless they say so. PET-MAD ran with D3 dispersion. The slab is Ni48Si24, with its lowest 32 atoms held, in a cell of 1.05 nm² by 27.5 Å, with a dipole correction. Its k-mesh is 2×2 shifted for structures and 3×3 for energies, which are extrapolated from a Gaussian smearing of 0.2 eV. Each energy had a search for lower electronic states. rev-vdW-DF2's also tested for a magnet, and the other methods have spin only where it found one. In a bond or a structure the slab's atoms are marked (s) and the layer's (l), and z is from the slab's highest atom under the layer alone. Atoms count as bonded within 1.22 times the sum of their covalent radii plus 0.1 Å, and hollows of different stacking aren't told apart. Wavenumbers are with the slab held still, so by the reduced mass the stretch of a bond to one of its atoms is too low, by up to about half where that atom is much the lighter. The layer is held still too, so the stretch of a heavy atom's bond to one of its light atoms can be several times too low. The layer's copies are spectators, and whatever the equation names is added to them. Every structure has that same count, which stay whole on the slab but are arranged anew, and its energy is taken against the layer alone, as its own search arranged it, which needn't be the lowest way. What is added can squeeze the spectators into the rest of a small cell, which can cost more than on a wide face at this coverage. Only a metal atom that is added, bare or in a complex, may bond to spectators, and not if one of its ligands is their like. Any other bond to one counts as another species, and so as another step. Whether such a layer would form, or last at a process's temperature, isn't tested here. Each reactant and product is at its lowest found, in a cell of its own with the whole layer. But Ni(CH2CHCH2)2* was sought by landing the free molecule, so a lower form may lie behind a barrier. A path may pass through such a form, and the values still count from the given one.", "the_layer_alone_in_rev-vdW-DF2": {"copies_by_their_bonds": {"C to 1 Ni and 1 Si": 3, "C to 1 Ni": 2, "C to 1 Ni and 1 Si; H to 1 Ni": 1, "C to 2 Ni; H to 1 Ni": 1}}, "search": "The learned potential PET-MAD began 64 scans, tried tops in 112 further arrangements of the spectators, and refined the lowest. A further search put DFT's top on the clean face among the spectators. DFT tried only the lowest few paths, and a lower one may exist. Moves between sites, of the spectators too, are taken to be faster than the step.", "known_errors": ["Against 15 barriers of small molecules on Ru, Rh, Ir and NiAl, derived from measurements (three are those of functionals that match molecular beams, one of them RPBE), the mean absolute error was 0.41 eV (46% of the mean size) in rev-vdW-DF2, 0.50 (55%) in r²SCAN+rVV10, 0.35 (39%) in optB88-vdW and 0.16 (18%) in RPBE. On average rev-vdW-DF2 put the 7 from the gas 0.56 eV (77%) too low, the 5 splittings on the surface 0.29 eV (31%) too low and the 3 recombinations 0.28 eV (22%) too high. In rev-vdW-DF2, 29 differences between them of over 0.2 eV (0.87 on average) were 58% off, and 86% had the right sign. So rev-vdW-DF2 missed our pass mark (0.2 eV and 25%, with differences under 50% off and 85% right in sign). RPBE met it. Trends between faces are barely tested. No measured case had a halogen, a precursor or a large ligand, or was on Mo or a silicide.", "In all 26 whole reactions that were checked against tabulated enthalpies (of metal halides, carbonyls and RuO₄), all four methods put the way from the gaseous precursor to the film too far uphill, by a mean 1.6 to 1.9 eV a molecule (47% to 57% of the mean size). Their spread doesn't show this error, and how it's shared among the steps is unknown.", "That check is of clean faces. Among spectators only two values were checked, water's binding among O on Ru and CO's barrier to burning among O on Rh (with 0.44 of a layer, against the measured 0.5), and the mean absolute error was 0.18 eV (20% of the mean size) in rev-vdW-DF2, 0.33 (37%) in r²SCAN+rVV10, 0.18 (21%) in optB88-vdW and 0.27 (30%) in RPBE. These are too few for a pass.", "A lower arrangement may exist. A fragment that is no step's reactant has seldom had such a start.", "Of 161 random states and tops on covered faces, a search twice as long from another seed found one lower by over 0.1 eV for 29 (18%), by 1.12 eV at most, and only a higher one for 25. It found one for 1 of the 2 that had none.", "In 14 random cases with no spin in the narrower cells, VASP's r²SCAN+rVV10 gave the saddles' heights over their two ends within 0.008 eV of this program's on average (1.0% of their mean size), and 0.04 eV at worst."], "outcome": "The top is a saddle that was converged on DFT's forces, with a negative curvature along its mode. DFT relaxations from its two sides gave the structures before and after it. Those could stop at 0.05 eV/Å, so either may be a shelf and no true minimum. It's the highest point of a path of several stages, not all of which DFT followed.", "top_above_the_reactants_eV": {"covered": {"rev-vdW-DF2": 1.55, "r²SCAN+rVV10": 1.44, "optB88-vdW": 1.59, "RPBE": 2.78, "range": "1.34 eV, 73% of their mean size (0.15 eV without RPBE)"}, "clean": {"rev-vdW-DF2": 0.34, "r²SCAN+rVV10": 0.33, "optB88-vdW": 0.35, "RPBE": 0.32}}, "top_above_the_free_molecule_eV": {"covered": {"rev-vdW-DF2": 1.06, "r²SCAN+rVV10": 0.89, "optB88-vdW": 0.93, "RPBE": 3.05, "range": "2.16 eV, 146% of their mean size (0.17 eV without RPBE)", "signs": "agree"}, "clean": {"rev-vdW-DF2": -2.71, "r²SCAN+rVV10": -3.03, "optB88-vdW": -2.57, "RPBE": -1.05}}, "rise_of_the_top_from_the_clean_face_eV": {"rev-vdW-DF2": 3.77, "r²SCAN+rVV10": 3.92, "optB88-vdW": 3.5, "RPBE": 4.1, "range": "0.60 eV, 16% of their mean size (0.42 eV without RPBE)", "signs": "agree"}, "rates": {"about": "By transition-state theory, at kT/h over the highest in free energy of the top and the two sides, with no tunnelling, diffusion or count of equivalent paths. Where two fragments meet, a constant is per site, and is to be multiplied by both coverages. The adsorbate's atoms vibrate harmonically on a rigid slab, with imaginary modes and those under 50 cm⁻¹ raised to that, which understates the entropy of what is loosely bound. They leave out the layer's own vibrations and the entropy of its arrangements. The products apart have no energy here, so no rise to them is counted.", "°C": [200, 300, 400], "forward": {"rev-vdW-DF2_zero_point_change_to_the_top_eV": 0.02, "rev-vdW-DF2_prefactor_over_the_top_at_300_°C_per_s": "1.2e+11", "log10_rate_constant_per_s": {"rev-vdW-DF2": [-5.6, -2.7, -0.7], "r²SCAN+rVV10": [-4.5, -1.7, 0.2], "optB88-vdW": [-6.1, -3.1, -1.0], "RPBE": [-18.7, -13.5, -9.9], "range": [14.2, 11.8, 10.1], "range_without_RPBE": [1.6, 1.4, 1.2]}}, "from_the_gas": {"about": "Of an ideal gas that is trapped at every collision, and then either leaves or takes this step, on 15 sites a nm². It assumes a free way to where the path begins, which may be a ready hole in the layer, so the real chance may be orders of magnitude lower.", "collisions_per_site_and_s_at_10_Pa": [6800.0, 6200.0, 5700.0], "log10_chance_per_collision_if_the_way_in_is_free": {"rev-vdW-DF2": [-17.6, -15.4, -13.8], "r²SCAN+rVV10": [-15.7, -13.8, -12.5], "optB88-vdW": [-16.1, -14.2, -12.8], "RPBE": [-38.8, -32.9, -28.7], "range": [23.1, 19.1, 16.2], "range_without_RPBE": [1.9, 1.6, 1.3]}}}, "in_rev-vdW-DF2": {"apart": {"Ni(CH2CHCH2)2*": "it lies clear of the slab"}, "along_the_path": {"before": {"eV_against_the_top_on_the_structures_mesh": -0.52, "parting_Ni1–C2_Å": 2.03, "bonded": "C to 1 Ni (×3); Ni to a spectator's C"}, "top": {"eV_against_the_top_on_the_structures_mesh": 0.0, "parting_Ni1–C2_Å": 3.0, "bonded": "Ni to 1 Ni; C to 1 Ni (×3); Ni to a spectator's C"}, "after": {"eV_against_the_top_on_the_structures_mesh": -0.67, "parting_Ni1–C2_Å": 3.64, "bonded": "Ni to 2 Ni and 1 Si; C to 1 Ni (×3); Ni to a spectator's C (×2)"}}, "at_the_top": {"bonds_to_the_slab_Å": {"Ni1–Ni(s)": [2.58], "C2–Ni(s)": [2.11], "C5–Ni(s)": [2.01], "C7–Ni(s)": [2.12]}, "own_bonds_Å": {"C2–C5": 1.41, "C5–C7": 1.41, "Ni1–C13": 2.03, "C10–C13": 1.39, "Ni1–C15": 1.98, "C13–C15": 1.43}, "bader_charge_e": 0.12, "bader_charges_e": {"Ni1": 0.45, "C2": -0.15, "C5": -0.08, "C7": -0.13, "C10": -0.13, "C13": -0.07, "C15": -0.11}, "work_function_eV": {"the_layer_alone": 4.36, "with_it": 3.96}, "wavenumbers_cm-1": "34i 64 80 116 129 145 150 164 230 248 266 295 379 416 418 459 502 668 696 714 732 808 855 880 897 919 920 946 955 996 1031 1181 1190 1231 1237 1374 1379 1449 1451 1480 1503 2982 2994 3031 3060 3065 3101 3105 3106 3151 3207", "to_the_nearest_spectators_Å": ["Ni1–C(l) 1.91", "Ni1–H(l) 1.84", "H6–H(l) 2.01"], "structure_Å": "Ni1 0.00 0.00 2.24; C2 1.30 -2.70 2.02; H3 0.27 -2.97 2.24; H4 1.54 -1.63 2.11; C5 2.31 -3.67 2.14; H6 3.36 -3.40 2.23; C7 1.91 -5.00 1.97; H8 2.64 -5.80 1.96; H9 0.90 -5.27 2.30; C10 1.79 0.26 3.81; H11 2.16 1.25 3.56; H12 2.53 -0.52 3.97; C13 0.47 0.09 4.22; H14 0.17 -0.83 4.72; C15 -0.53 1.03 3.84; H16 -1.55 0.92 4.22; H17 -0.24 2.06 3.61; Ni(s) -1.10 -1.08 0.17; Ni(s) 1.64 -3.79 0.25; C(l) -1.64 -0.98 2.24; H(l) 1.27 0.81 1.19; H(l) 3.43 -1.75 1.10"}}, "notes": ["Ni(CH2CHCH2)2* is bound differently on the clean face (Ni to 3 Ni and 2 Si; C to 1 Ni (×4); C to 2 Ni; H to 1 Ni), so the two faces' values are of unlike states.", "The two faces' tops are bound in unlike ways, so their difference includes a change of path.", "In RPBE the reactant lies above the free molecule at this structure, so barriers and rates from that state mean little there."], "run_times": ["a search for a fragment's layers with the learned potential PET-MAD (128 atoms): 4,449 s on 16 vCPUs (AMD EPYC).", "anneals by molecular dynamics, and relaxations with a learned potential, and not DFT (100 atoms): 111 s on one shared H100.", "relaxations with a learned potential, and not DFT (100 atoms): 1 s on one shared H100.", "rev-vdW-DF2 relaxation of a slab in our DFT code, 5 runs (100 atoms): 59 to 342 s each on 16 vCPUs (AMD EPYC, Intel Xeon).", "rev-vdW-DF2 single point on a slab in our DFT code, with a search for lower electronic states, 4 runs (100 to 117 atoms): 90 to 739 s each on 16 vCPUs (AMD EPYC, Intel Xeon).", "a search for a fragment's poses with the learned potential PET-MAD (89 atoms): 1,311 s on 16 vCPUs (AMD EPYC).", "a search for a step's saddles with the learned potential PET-MAD, 3 runs (89 to 117 atoms): 789 to 7,188 s each on 16 vCPUs (AMD EPYC, Intel Xeon).", "a search for a fragment's poses among spectators with the learned potential PET-MAD (117 atoms): 1,240 s on 16 vCPUs (AMD EPYC).", "rev-vdW-DF2 search for a saddle and its ends in our DFT code, with the learned potential PET-MAD choosing the steps, 3 runs (117 atoms): 1,029 to 1,380 s each on 16 vCPUs (AMD EPYC, Intel Xeon).", "r²SCAN+rVV10 single point on a slab in our DFT code, with a search for lower electronic states, 2 runs (100 to 117 atoms): 210 to 575 s each on 16 vCPUs (Intel Xeon).", "optB88-vdW single point on a slab in our DFT code, with a search for lower electronic states, 2 runs (100 to 117 atoms): 71 to 150 s each on 16 vCPUs (Intel Xeon).", "RPBE single point on a slab in our DFT code, with a search for lower electronic states, 2 runs (100 to 117 atoms): 41 to 145 s each on 16 vCPUs (AMD EPYC, Intel Xeon).", "rev-vdW-DF2 force constants of an adsorbate by finite differences in our DFT code, 3 runs (117 atoms): 524 to 942 s each on 16 vCPUs (AMD EPYC, Intel Xeon)."]}